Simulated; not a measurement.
{"formula": "CaPd4Bi12", "space_group": "Im-3", "property": "relaxed structure and formation energy", "method": {"name": "r²SCAN+rVV10", "program": "dft"}, "notes": ["A learned potential took the relaxation's first steps, and DFT finished it. No distortion of lower symmetry was looked for, except any that an order of spins or orbitals brings, so the crystal may be unstable against one.", "The hull is built from a list of measured and predicted phases of these elements, in the same method. Most of those were relaxed by a learned potential and then loosely by DFT, which in a few left the potential's cell as it was.", "In our tests the cohesive energies of 22 transition metals missed by 0.4 eV per atom on average, and a compound carries its elements' errors in proportion.", "Without spin–orbit coupling, which lowers free atoms of Tl, Pb, Bi and Po, the cohesive energy is too high.", "The states at the Fermi level are averaged over about 0.1 eV.", "The formation energy is relative to fcc Ca, fcc Pd (ferromagnetic in r²SCAN+rVV10, unlike the real metal; the moments lower that metal by about 10 meV per Pd atom) and rhombohedral Bi.", "Our list of phases has no other structure of this formula, so none was compared."], "structure": {"cell": {"a": 9.879}, "sites": [["Ca", "2a", 0, 0, 0], ["Pd", "8c", 0.25, 0.25, 0.25], ["Bi", "24g", 0, 0.1583, 0.337]], "relaxed_in": "r²SCAN+rVV10", "before_relaxation": {"source": "a calculated one from the Alexandria database", "space_group": "Im-3", "cell": {"a": 10.001}, "sites": [["Ca", "2a", 0, 0, 0], ["Pd", "8c", 0.25, 0.25, 0.25], ["Bi", "24g", 0, 0.159, 0.3373]]}}, "values": {"formation_energy_eV_per_atom": -0.237, "energy_above_hull_meV_per_atom": 33, "cohesive_energy_eV_per_atom": 3.21, "band_gap_eV": 0.0, "states_at_fermi_level_per_eV_per_atom": 0.5, "unenhanced_sommerfeld_coefficient_mJ_per_K2_per_mol_of_atoms": 1.19, "density_g_per_cm3": 10.24, "volume_Å3_per_atom": 28.36, "magnetic_order": "none", "formation_energy_with_spin_orbit_eV_per_atom": -0.199, "band_gap_with_spin_orbit_eV": 0.0, "states_at_fermi_level_with_spin_orbit_per_eV_per_atom": 0.43, "dimensions_of_bonding": 3, "is_polar": false, "nearest_neighbours_Å": {"Pd–Bi": 2.77, "Ca–Bi": 3.68}, "neighbours": {"Ca": "12 Bi at 3.68 Å [distorted icosahedron]", "Pd": "6 Bi at 2.77 Å [octahedron, angles 85 to 95°]", "Bi": "2 Pd at 2.77 Å (126° apart), 2 Bi at 3.13 and 3.22 Å and 1 Ca at 3.68 Å"}, "lowest_mixture_of_other_formulas": [{"formula": "PdBi2", "space_group": "Fm-3m", "share_of_atoms": 0.706, "formation_energy_eV_per_atom": -0.222, "structure_is_from": "Alexandria"}, {"formula": "CaBi2", "space_group": "Cmcm", "share_of_atoms": 0.176, "formation_energy_eV_per_atom": -0.641, "structure_is_from": "the Materials Project"}, {"formula": "Bi", "share_of_atoms": 0.118}], "energy_above_that_mixture_meV_per_atom": 33}, "notes_on_the_results": {"notes": ["The values with spin–orbit coupling rest on a further run, with no atom moved. All the others leave it out. In our tests on four compounds of Pb, formation energies lay 0.12 eV per atom below measured enthalpies on average without the coupling, and 0.03 below with it. The coupling's change in the states at the Fermi level is only rough, above all near a band's edge, since its tetrahedra aren't corrected for the bands' curvature.", "The PdBi₂ in the mixture lies 8 meV per atom below a measured form, which is in space group C2/m (COD 9012855).", "No lower state came from starting with parallel or opposed spins."], "on_the_method": {"known_error": "On compounds with a large volume per atom in our tests, it missed measured formation enthalpies by 0.06 eV per atom and volumes by 1.7% on average. Its competing phases and elements may have used any of our builds. Put on one zero, their energies agreed within 0.13 meV per atom in nine of ten, but about one magnetic run in fifty ended in another state."}}, "run_times": {"relaxation_and_ground_state": ["The learned potential PET-MAD, first guess at the structure, which DFT may not use (17 atoms): 12 s on 4 vCPUs (Intel Xeon).", "r²SCAN+rVV10 single point, 2 runs (17 atoms): 11 s (4×4×4 k-mesh, light settings) and 26 s (3×3×3 k-mesh, spin-polarised) on 4 vCPUs (Intel Xeon).", "r²SCAN+rVV10 single point, 6 runs: from 8 s to 32 s (both of those: 17 atoms, 4×4×4 k-mesh, spin-polarised, light settings) on 16 vCPUs, summing to 1.8 min.", "r²SCAN+rVV10 relaxation (17 atoms, 5×5×5 k-mesh, 5 steps): 19 s on 16 vCPUs (Intel Xeon).", "r²SCAN+rVV10 single point with band energies (17 atoms, 5×5×5 k-mesh, bands at 35 k-points): 24 s on 16 vCPUs (Intel Xeon).", "r²SCAN+rVV10 single point with density of states (17 atoms, 4×4×4 k-mesh, 8×8×8 k-mesh for the density of states): 16 s on 16 vCPUs (Intel Xeon).", "r²SCAN+rVV10+SOC single point with density of states (17 atoms, 4×4×4 k-mesh, 8×8×8 k-mesh for the density of states): 38 s on 16 vCPUs (Intel Xeon).", "Together these used 57 vCPU-minutes."]}}